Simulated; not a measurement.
{"material": "amorphous Sb₁₃As₆Ge₆Se₇₅", "family": "infrared chalcogenide glasses", "design": {"base": "Se", "second": "Ge", "second_percent": 6, "third": "Sb", "third_percent": 13, "fourth": "As", "fourth_percent": 6}, "nominal_atomic_percent": {"As": 6.0, "Ge": 6.0, "Sb": 13.0, "Se": 75.0}, "method": "One cell of this glass, which learned potentials quenched from the melt and DFT then relaxed. One cell's values scatter about the glass's. The melts were cooled under a load, which was chosen to bring six trial glasses near their measured densities. So fast a quench leaves more disorder than a real glass has, and the composition may really crystallise or unmix. VASP then calculated the cells in r²SCAN+rVV10 at one k-point, without spin. A cell counts as relaxed if no force is over 0.15 eV/Å. A learned potential proposes how the ions follow a strain or a field, and directions in which it slides are pinned. That can leave one cell's modulus a fifth too high. The moduli are Voigt's averages, an upper bound. Neighbours are counted within 0.4 Å of the sum of their covalent radii but not across four-membered rings, and their means are over the atoms. The mean bond length averages each kind of bond's median. The formation energy is from the elements' crystals and molecules, whose runs had their own cutoff and k-meshes, with no correction. The electrons' responses are plain r²SCAN's. The spectrum is of independent electrons on a finer mesh, with the empty bands raised by HSE06's shift. Tauc's line is fitted where α is 100,000 to 400,000 per cm. The index is at 1550 nm, from that spectrum alone. The index leaves out the defects' absorption, below the Tauc gap or under 0.25 eV in r²SCAN. A nearly gapless cell's index can be a fifth from the others'.", "check_against_measurements": {"summary": "Against measurements on chalcogenide films and glasses, this method's mean error, and its root-mean-square error in a change, were: density 3% low and 4% (32 cases, and 1 with no value); Young's modulus 14% low and 20% (32 cases); index 7% high and 11% (18 cases); dielectric constant κ 4% high and 24% (8 cases, and 2 with no value); Tauc gap 22% low and 29% (27 cases). Over amorphous materials of all sorts, they were 1% high and 2% for 50 bond lengths, and 1% high and 13% for 53 coordination numbers. Between like materials the Tauc gap did no better than predicting no change. There were too few cases to judge dielectric constant κ. No formation energy or thermal conductivity was compared.", "properties": {"density": {"bar": "met", "least_change_taken_as_resolved": "10%"}, "Young's modulus": {"bar": "missed, with an error in a change of 20%, against a bar of 13% and 44% for predicting no change", "least_change_taken_as_resolved": "22%"}, "refractive index": {"bar": "missed, with an error in a change of 11%, against a bar of 3.5% and 22% for predicting no change", "least_change_taken_as_resolved": "13%"}, "mean bond length": {"bar": "missed, with an error in a change of 2.7% among films, against a bar of 2% and 22% for predicting no change", "least_change_taken_as_resolved": "4%"}, "mean coordination number": {"bar": "missed, with an error in a change of 13% (15% among films), against a bar of 10% and 69% for predicting no change", "least_change_taken_as_resolved": "17%"}}, "failed": {"Tauc gap, between like materials": "an error in a change of 29%, against a bar of 9% and 24% for predicting no change"}}, "atoms_in_the_cell": {"As": 6, "Ge": 6, "Sb": 12, "Se": 73}, "density_g_per_cm3": 4.497, "youngs_modulus_gpa": 12.905, "mean_coordination": 2.371, "mean_bond_length_angstrom": 2.466, "formation_energy_ev_per_atom": -0.058, "static_dielectric_constant": 11.14, "refractive_index": 2.85, "tauc_gap_ev": 1.327, "bulk_modulus_gpa": 12.233, "shear_modulus_gpa": 4.873, "electronic_dielectric_constant": 8.315, "hse06_gap_between_levels_at_gamma_ev": 0.903, "failures": [], "structure_from_the_learned_potential": {"cubic_cell_side_angstrom": 14.262, "positions_angstrom": {"As": [[1.299, 4.258, 0.524], [10.275, 14.027, 3.974], [6.143, 3.168, 1.244], [9.125, 11.666, 0.177], [0.214, 8.832, 7.134], [13.934, 2.483, 3.55]], "Ge": [[13.615, 4.761, 10.697], [9.982, 4.952, 10.438], [2.589, 0.23, 7.191], [0.174, 1.471, 12.023], [4.222, 11.202, 1.208], [11.51, 1.948, 10.519]], "Sb": [[7.646, 10.676, 6.809], [4.622, 2.276, 4.437], [7.375, 4.458, 5.346], [13.048, 13.714, 6.639], [11.547, 10.326, 8.949], [13.724, 8.424, 11.448], [1.71, 9.614, 3.663], [7.691, 6.598, 8.665], [3.739, 11.261, 7.099], [5.775, 3.613, 11.739], [7.042, 9.305, 1.918], [2.207, 11.258, 12.13]], "Se": [[0.514, 7.133, 5.351], [0.045, 11.918, 0.356], [12.69, 3.369, 9.012], [4.495, 12.03, 13.289], [0.146, 10.336, 9.861], [9.483, 6.431, 1.237], [1.238, 3.5, 11.435], [11.029, 10.263, 13.931], [3.29, 9.855, 10.097], [8.042, 6.079, 11.221], [5.4, 8.034, 6.136], [7.885, 9.7, 13.752], [6.235, 12.549, 1.658], [8.948, 11.61, 10.779], [0.334, 6.094, 13.732], [4.87, 9.879, 4.821], [9.914, 2.649, 1.813], [11.217, 8.488, 10.667], [3.441, 6.786, 11.841], [9.002, 13.198, 12.618], [0.351, 6.641, 9.7], [5.326, 7.993, 12.392], [1.77, 9.215, 13.535], [10.797, 2.629, 5.156], [10.648, 7.196, 3.187], [14.227, 14.081, 10.299], [11.727, 5.397, 12.059], [11.173, 1.269, 7.05], [5.632, 1.31, 8.859], [14.09, 14.199, 0.916], [8.945, 9.512, 8.715], [7.042, 12.712, 3.873], [11.84, 13.948, 9.85], [2.421, 11.946, 2.504], [1.559, 0.736, 13.806], [7.17, 1.579, 13.986], [5.562, 9.502, 10.529], [9.344, 12.675, 7.034], [3.796, 13.383, 5.496], [6.459, 4.442, 7.773], [12.527, 13.226, 4.119], [5.082, 4.823, 4.165], [7.192, 1.908, 4.956], [6.003, 11.781, 8.391], [13.446, 9.789, 3.114], [4.077, 1.62, 12.109], [1.733, 3.665, 4.058], [4.544, 8.865, 1.382], [4.311, 5.225, 10.271], [12.233, 1.862, 12.768], [2.368, 12.833, 8.793], [12.654, 4.027, 4.977], [4.91, 4.603, 13.96], [4.418, 1.674, 1.91], [0.995, 10.85, 5.867], [1.744, 5.485, 2.586], [3.587, 2.179, 8.14], [2.222, 5.961, 6.508], [10.125, 5.73, 8.217], [7.295, 6.668, 1.924], [13.735, 8.125, 1.39], [9.271, 2.635, 10.477], [12.712, 6.359, 2.629], [9.152, 2.825, 13.886], [3.529, 7.594, 7.519], [8.904, 13.465, 9.219], [13.461, 3.232, 1.355], [0.606, 1.322, 6.45], [10.486, 0.331, 1.643], [9.226, 11.811, 3.795], [5.161, 0.032, 10.773], [12.145, 8.946, 6.779], [12.624, 11.654, 12.969]]}}, "structure_relaxed_by_dft": {"cubic_cell_side_angstrom": 14.414, "positions_angstrom": {"As": [[1.174, 4.491, 0.339], [10.464, 14.243, 3.904], [6.419, 3.109, 1.324], [9.567, 11.458, 0.168], [0.425, 8.857, 7.287], [14.28, 2.558, 3.423]], "Ge": [[13.543, 4.784, 10.672], [9.923, 4.954, 10.525], [2.558, 0.358, 7.331], [0.013, 1.476, 12.02], [4.512, 11.43, 1.304], [11.468, 1.954, 10.534]], "Sb": [[7.691, 11.15, 6.76], [4.858, 2.409, 4.59], [7.501, 4.631, 5.564], [13.22, 13.919, 6.627], [11.679, 10.509, 8.643], [13.682, 8.466, 11.208], [1.949, 9.64, 3.739], [7.6, 6.733, 8.868], [3.785, 11.586, 7.063], [5.849, 3.631, 12.021], [7.457, 9.388, 1.988], [2.148, 11.405, 12.463]], "Se": [[0.942, 7.205, 5.466], [0.022, 12.018, 0.558], [12.598, 3.384, 9.007], [4.38, 12.277, 13.48], [14.39, 10.478, 9.736], [9.769, 6.364, 1.438], [1.047, 3.512, 11.351], [11.427, 9.992, 14.065], [2.97, 9.94, 10.371], [8.011, 6.091, 11.387], [5.756, 8.527, 6.166], [8.117, 9.652, 13.925], [6.604, 12.69, 1.435], [9.317, 11.437, 10.909], [0.015, 6.248, 13.717], [4.821, 10.23, 4.855], [10.103, 2.591, 1.723], [11.215, 8.726, 10.448], [2.728, 6.191, 11.999], [9.612, 12.957, 12.712], [0.039, 6.604, 9.481], [4.058, 7.937, 13.056], [2.13, 9.168, 13.845], [11.134, 2.655, 4.993], [10.886, 7.219, 3.392], [14.168, 14.173, 10.297], [11.721, 5.479, 12.08], [11.29, 1.251, 6.906], [5.495, 1.45, 9.099], [14.203, 14.345, 0.791], [9.199, 9.511, 8.009], [7.181, 13.164, 3.66], [11.822, 14.102, 9.86], [2.761, 12.073, 2.715], [1.468, 0.715, 13.747], [7.281, 1.546, 14.094], [5.016, 9.25, 11.268], [8.941, 13.339, 7.641], [4.033, 13.79, 5.736], [6.298, 4.659, 7.889], [12.655, 13.28, 4.15], [5.368, 4.902, 4.062], [7.385, 2.07, 5.204], [5.915, 11.57, 8.732], [13.824, 9.968, 3.315], [4.037, 1.762, 12.42], [1.949, 3.771, 3.732], [4.914, 9.089, 1.563], [4.411, 5.362, 10.588], [12.247, 1.885, 12.783], [2.241, 12.976, 8.803], [13.005, 4.046, 4.923], [5.154, 4.636, 14.303], [4.746, 1.583, 2.129], [1.298, 10.915, 5.993], [1.637, 5.687, 2.42], [3.43, 2.303, 8.379], [2.744, 6.199, 6.657], [9.972, 5.761, 8.299], [7.579, 6.743, 2.077], [13.957, 8.312, 1.599], [9.214, 2.612, 10.539], [13.023, 6.506, 2.884], [9.285, 2.802, 13.97], [3.959, 7.897, 7.638], [7.996, 13.093, 9.76], [13.627, 3.293, 1.263], [0.637, 1.37, 6.384], [10.698, 0.271, 1.549], [9.26, 12.082, 3.977], [4.975, 0.146, 10.986], [12.568, 8.99, 6.668], [13.014, 11.411, 13.149]]}}, "run_times": ["melt and quench on a learned NEP in LAMMPS, and an anneal on PET-MAD-S 1.6, 6 runs (97 to 103 atoms): 964 to 1,036 s each on 4 vCPUs (AMD EPYC, Intel Xeon).", "r²SCAN+rVV10 relaxation in VASP, 6 runs (97 to 103 atoms): 667 to 2,667 s each on 16 vCPUs (AMD EPYC, Intel Xeon).", "r²SCAN response to a field in VASP, 3 runs (97 to 103 atoms): 2,501 to 3,424 s each on 16 vCPUs (AMD EPYC).", "r²SCAN+rVV10 force constants in VASP, 3 runs (97 to 103 atoms): 457 to 813 s each on 16 vCPUs (AMD EPYC, Intel Xeon).", "r²SCAN+rVV10 elastic constants in VASP, 6 runs (97 to 103 atoms): 778 to 1,547 s each on 16 vCPUs (AMD EPYC, Intel Xeon).", "HSE06 levels in VASP, 4 runs (97 to 103 atoms): 211 to 312 s each on 16 vCPUs (AMD EPYC, Intel Xeon).", "r²SCAN optical spectrum in VASP, 4 runs (97 to 103 atoms): 482 to 912 s each on 16 vCPUs (AMD EPYC).", "r²SCAN response to a field in VASP, with no result: 116 s on 16 vCPUs (AMD EPYC)."]}